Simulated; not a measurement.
{"formula": "Y3Ga0.5Al0.5C", "space_group": "Pm-3m", "property": "random alloy", "of": {"alloy": "Y3Ga1-xAlxC", "x": 0.5}, "method": {"name": "r²SCAN on a special quasirandom cell of 80 atoms, at 0 K and without the entropy of mixing", "program": "The DFT code, and icet 4.0 for the arrangement", "known_error": "We have no test on such alloys, and in our tests on eight alloys of two metals, the mixing energy missed the measured or fitted one by 17 meV per atom on average, and by 48 in Cu–Au."}, "notes": ["Neither end member was found to have moments, and the cell was calculated without spin.", "The distances are means over each shared site's 12 nearest atoms."], "values": {"mixing_energy_meV_per_atom": -0.8, "interaction_parameter_eV_per_shared_site": -0.015, "formation_energy_eV_per_atom": -0.57, "density_g_per_cm3": 4.71, "volume_Å3_per_atom": 23.08, "volume_above_vegards_law_percent": -0.1, "mean_nearest_neighbour_distances_Å": {"Y–Ga": 3.44, "Y–Al": 3.45}}, "structure": {"cell": {"a": 4.869}, "sites": [["Y", "3c", 0, 0.5, 0.5], [{"Ga": 0.5, "Al": 0.5}, "1a", 0, 0, 0], ["C", "1b", 0.5, 0.5, 0.5]], "relaxed_in": "r²SCAN", "starting_structure": "one between the relaxed Y3GaC and Y3AlC, both begun in the structure of Y3GaC, which is a calculated one from the Materials Project"}, "ground_state": {"method": "r²SCAN", "program": "dft", "energy_above_hull_meV_per_atom": 3}, "notes_on_the_results": {"notes": ["By a learned potential, Y3GaC would distort in this structure and gain 20 meV per atom. Its energy and volume leave that out, while the alloy's cell was free to distort, so the mixing energy may be too low, and the departure from Vegard's law may be the distortion's.", "Among measured and predicted phases the hull is of Y3AlC (Pm-3m) and Y3GaC (Imma), and lies 4 meV per atom below the end members in this structure, from which the mixing energy is taken.", "The mixing energy takes the end members on the cell's own k-points, and would be −0.7 meV per atom with them on their usual meshes. In our tests on small cells of metals, the k-points left errors of up to 4 meV per atom in the mixing energy.", "The structure is the supercell's average, in Y3GaC's symmetry, and the atoms lie up to 0.26 Å from its sites. A learned potential took the relaxation's first steps, and DFT finished it.", "The formation energy is relative to hcp Y (ferromagnetic in r²SCAN, unlike the real metal; the moments lower that metal by about 40 meV per Y atom), fcc Al, α-Ga and graphite."]}, "run_times": {"this_property": ["r²SCAN single point, 5 runs (5 atoms): from 7 s (250 k-points, light settings) to 13 s (250 k-points, spin-polarised, light settings) on 4 vCPUs (AMD EPYC), summing to 50 s.", "r²SCAN relaxation (5 atoms, 500 k-points, 4 steps): 10 s on 4 vCPUs (AMD EPYC).", "r²SCAN single point with band energies, 3 runs (5 atoms, 500 k-points): from 8 s (bands at 9 k-points) to 18 s (bands at 232 k-points) on 4 vCPUs (AMD EPYC), summing to 40 s.", "The learned potential PET-MAD, first guess at the structure, which DFT may not use (5 atoms): 18 s on 4 vCPUs (AMD EPYC).", "r²SCAN single point, 7 runs (5 atoms): from 4 s (7×7×7 k-mesh, light settings) to 34 s (960 k-points) on 4 vCPUs (AMD EPYC), summing to 95 s.", "r²SCAN single point (80 atoms, 60 k-points): 3.7 min on 16 vCPUs (AMD EPYC).", "r²SCAN relaxation (5 atoms, 500 k-points, 2 steps): 6 s on 4 vCPUs (AMD EPYC).", "r²SCAN relaxation (80 atoms, 3×3×3 k-mesh, 7 steps): 4.8 min on 16 vCPUs (AMD EPYC).", "r²SCAN single point with band energies, 4 runs (5 atoms, 500 k-points): from 5 s (bands at 9 k-points) to 8 s (bands at 232 k-points) on 4 vCPUs (AMD EPYC), summing to 26 s.", "The learned potential PET-MAD, relaxations of the shaken end members, with the choice of their supercell, 2 runs: 71 s (80 atoms) and 95 s (105 atoms) on 4 vCPUs (Intel Xeon).", "HSE06 single point with band energies, 2 runs (5 atoms, 128 k-points, bands at 2 k-points): 8 to 9 s each on 16 vCPUs (AMD EPYC).", "icet and the learned potential PET-MAD, search for a special quasirandom structure, and its relaxation to start DFT from (80 atoms): 40 s on 4 vCPUs (Intel Xeon).", "Together these used 2.8 vCPU-hours.", "Its runs, timed or not, include those on its pure end members."]}}